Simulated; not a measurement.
{"formula": "CuAs2O4", "space_group": "P4_2/mbc", "property": "the elastic constants, and the bulk, shear and Young's moduli", "method": {"name": "small strains, starting from the crystal as relaxed in vdW-DF3-opt2", "program": "VASP 6.6.1", "run_in": "vdW-DF3-opt2", "as_run": ["VASP strained the relaxed crystal, in vdW-DF3-opt2."], "by_quantity": ["bulk modulus: vdW-DF3-opt2, Hill's mean"], "in_general": "The cell is strained slightly along each independent direction, its atoms are relaxed, and the elastic constants are read from the stresses, in the ground state's own method and magnetic order. The moduli are Hill's means for a dense polycrystal at 0 K. They say how a perfect crystal gives at first, and nothing of when it yields or breaks. Our DFT code, VASP or ABINIT gives the forces and stresses, and our own scripts fit the constants to them. Outside our DFT code they also relax the atoms, and they correct VASP's stress for its cutoff."}, "notes": ["VASP strained the relaxed crystal, in vdW-DF3-opt2."], "caution": "Some of these results are doubtful; see the notes after them.", "values": {"bulk_modulus_in_GPa": 34, "shear_modulus_in_GPa": 12, "Young's_modulus_in_GPa": 32}, "structure": {"cell": {"a": 8.649, "c": 5.592}, "sites": [["Cu", "4d", 0, 0.5, 0.25], ["As", "8h", 0.1586, 0.2015, 0], ["O", "8g", 0.2021, 0.7021, 0.25], ["O", "8h", 0.1262, 0.4059, 0]], "relaxed_in": "vdW-DF3-opt2", "starting_structure": "a measured one from the Crystallography Open Database"}, "notes_on_the_results": {"notes": ["Elastic constants in GPa (atoms relaxed under strains of about 1%, x along a and y in the plane of a and b): C₁₁ = 33.8, C₁₂ = 29.2, C₁₃ = 18.6, C₃₃ = 141, C₄₄ = 7.6, C₆₆ = 24.2.", "A polycrystal, by Hill's mean: bulk modulus 34.1 GPa, shear modulus 11.9 GPa, Young's modulus 32.1 GPa, Poisson's ratio 0.34. The crystal is so anisotropic that the mean is only a rough guide, since Reuss's and Voigt's bounds put the shear modulus between 6.5 and 17.4 GPa."]}, "run_times": {"this_calculation": ["The learned potential PET-OMat, finite-difference Hessian to precondition DFT's relaxation, 5 runs (28 atoms): 13 to 15 s each on 4 vCPUs (AMD EPYC), summing to 69 s.", "VASP, vdW-DF3-opt2 relaxation in a fixed cell for the elastic constants, 5 runs (28 atoms, 128 k-points, spin-polarised): from 7.0 min (1 step) to 56 min (5 steps) on 32 vCPUs, summing to 2.6 h.", "VASP, vdW-DF3-opt2 single point for the elastic constants (28 atoms, 128 k-points, spin-polarised): 7.3 min on 32 vCPUs (AMD EPYC).", "Together these used 87 vCPU-hours."]}}